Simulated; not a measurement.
{"material": "amorphous Si₆₁Sr₃₉ oxynitride with 14% N", "family": "silicate glasses and oxynitrides", "design": {"base": "Si", "second": "Sr", "second_percent": 39, "third": null, "third_percent": 0, "fourth": null, "fourth_percent": 0, "nitrogen": 14}, "nominal_atomic_percent": {"N": 8.41, "O": 51.66, "Si": 24.35, "Sr": 15.57}, "method": "One cell of this glass, which learned potentials quenched from the melt and DFT then relaxed. One cell's values scatter about the glass's. Springs kept the hot anions from pairing. So fast a quench leaves more disorder than a real glass has, and the composition may really crystallise or unmix. VASP then calculated the cells in r²SCAN+rVV10 at one k-point, without spin. A cell counts as relaxed if no force is over 0.15 eV/Å. A learned potential proposes how the ions follow a strain or a field, and directions in which it slides are pinned. That can leave one cell's modulus a fifth too high. The moduli are Voigt's averages, an upper bound. Neighbours are counted within 1.32 times the cation's usual distance to its three nearest anions, and their means are over the cations. The mean bond length averages each kind of bond's median. The formation energy is from the elements' crystals and molecules, whose runs had their own cutoff and k-meshes, with no correction. The electrons' responses are plain r²SCAN's. The spectrum is of independent electrons on a finer mesh, with the empty bands raised by HSE06's shift. Tauc's line is fitted where α is 30,000 to 200,000 per cm, and no gap is given where it ends well below the cells' lowest transitions. The index is at 633 nm, from ε∞ in a finite field, with that spectrum's dispersion.", "check_against_measurements": {"summary": "Against measurements on dense films and bulk glasses of oxides and oxynitrides, this method's mean error, and its root-mean-square error in a change, were: density 1% low and 5% (45 cases); Young's modulus 18% low and 21% (29 cases); index 1% high and 3% (34 cases); dielectric constant κ 3% low and 37% (76 cases); Tauc gap 13% low and 23% (31 cases, and 1 with no value). Over amorphous materials of all sorts, they were 1% high and 2% for 50 bond lengths, and 1% high and 13% for 53 coordination numbers. No formation energy or thermal conductivity was compared.", "properties": {"density": {"bar": "met", "least_change_taken_as_resolved": "12%"}, "Young's modulus": {"bar": "missed, with an error in a change of 21% (23% among films), against a bar of 11% and 64% for predicting no change", "least_change_taken_as_resolved": "26%"}, "refractive index": {"bar": "missed, with an error in a change of 4.1% among films, against a bar of 3.5% and 19% for predicting no change", "least_change_taken_as_resolved": "7%"}, "dielectric constant κ": {"bar": "missed, with an error in a change of 37% (45% among films), against a bar of 15% and 90% for predicting no change", "least_change_taken_as_resolved": "57%"}, "Tauc gap": {"bar": "missed, with an error in a change of 23%, against a bar of 9% and 39% for predicting no change", "least_change_taken_as_resolved": "26%"}, "mean bond length": {"bar": "missed, with an error in a change of 2.7% among films, against a bar of 2% and 22% for predicting no change", "least_change_taken_as_resolved": "4%"}, "mean coordination number": {"bar": "missed, with an error in a change of 13% (15% among films), against a bar of 10% and 69% for predicting no change", "least_change_taken_as_resolved": "17%"}}}, "atoms_in_the_cell": {"N": 8, "O": 51, "Si": 24, "Sr": 15}, "density_g_per_cm3": 3.365, "youngs_modulus_gpa": 72.59, "mean_coordination": 5.154, "mean_bond_length_angstrom": 2.158, "formation_energy_ev_per_atom": -2.883, "static_dielectric_constant": 8.464, "refractive_index": 1.659, "tauc_gap_ev": 5.252, "bulk_modulus_gpa": 64.282, "shear_modulus_gpa": 27.668, "electronic_dielectric_constant": 2.702, "hse06_gap_between_levels_at_gamma_ev": 4.095, "failures": [], "structure_from_the_learned_potential": {"cubic_cell_side_angstrom": 11.324, "positions_angstrom": {"N": [[6.926, 10.985, 1.649], [0.289, 4.89, 0.269], [9.142, 4.168, 1.403], [5.558, 9.465, 6.984], [3.269, 9.465, 4.088], [11.227, 11.156, 0.365], [2.844, 8.464, 6.878], [9.668, 2.037, 10.679]], "O": [[7.001, 11.057, 10.241], [3.69, 4.349, 6.127], [4.927, 3.156, 8.019], [2.083, 5.007, 4.136], [5.577, 2.428, 2.451], [8.969, 6.227, 3.415], [8.233, 0.039, 3.965], [10.249, 2.982, 8.266], [5.182, 2.221, 10.339], [0.463, 4.351, 6.708], [7.135, 3.763, 9.667], [6.375, 4.281, 5.968], [3.385, 11.106, 7.266], [2.373, 3.744, 1.781], [2.601, 8.669, 11.296], [5.009, 2.018, 5.71], [1.766, 2.324, 3.984], [9.677, 3.14, 5.58], [9.748, 7.093, 9.032], [4.739, 4.933, 9.831], [10.204, 7.652, 6.416], [2.835, 5.723, 0.081], [7.642, 1.006, 6.795], [0.542, 1.123, 9.297], [3.825, 6.8, 4.926], [10.075, 11.158, 6.098], [0.064, 4.229, 3.008], [0.467, 9.769, 9.373], [4.608, 4.674, 3.681], [7.355, 8.683, 5.174], [2.339, 3.262, 10.551], [2.477, 11.199, 10.577], [6.961, 8.762, 0.131], [9.245, 1.127, 1.842], [6.224, 7.75, 2.587], [6.971, 4.667, 2.85], [0.87, 10.7, 4.511], [9.501, 0.36, 8.576], [4.068, 9.515, 9.196], [4.722, 10.4, 0.248], [7.737, 6.356, 0.93], [7.662, 7.349, 7.33], [4.998, 4.504, 1.043], [0.814, 9.291, 2.319], [9.329, 5.248, 7.182], [8.257, 9.817, 7.443], [5.217, 6.957, 0.216], [1.312, 8.033, 4.642], [0.03, 2.394, 1.426], [10.535, 8.499, 0.328], [9.593, 9.986, 2.241]], "Si": [[8.383, 11.147, 2.388], [5.572, 3.555, 9.505], [5.508, 4.009, 2.499], [6.391, 10.331, 0.205], [0.873, 11.066, 10.208], [3.55, 5.223, 4.757], [4.454, 5.59, 11.279], [10.397, 1.323, 0.658], [3.457, 9.8, 10.664], [3.953, 9.562, 7.53], [9.271, 6.886, 7.506], [1.612, 3.705, 3.228], [5.1, 3.46, 6.406], [1.59, 9.474, 3.739], [6.525, 7.47, 1.057], [1.879, 4.372, 0.28], [10.252, 3.889, 6.872], [10.924, 9.683, 1.287], [8.34, 5.404, 2.172], [8.837, 0.02, 7.102], [7.066, 8.845, 6.772], [10.269, 1.646, 9.204], [10.786, 4.001, 1.444], [2.952, 8.189, 5.253]], "Sr": [[7.325, 2.116, 0.317], [0.887, 7.356, 10.479], [9.011, 9.358, 9.902], [9.166, 4.859, 10.176], [11.101, 5.956, 4.798], [3.631, 1.696, 0.668], [2.105, 3.231, 8.202], [5.781, 9.77, 3.697], [7.383, 2.312, 4.802], [0.623, 9.636, 6.996], [6.788, 6.343, 4.756], [10.761, 1.385, 4.242], [5.718, 0.538, 8.236], [9.558, 9.22, 4.595], [3.173, 0.609, 5.06]]}}, "structure_relaxed_by_dft": {"cubic_cell_side_angstrom": 11.291, "positions_angstrom": {"N": [[6.878, 10.975, 1.668], [0.295, 4.865, 0.254], [9.116, 4.13, 1.399], [5.513, 9.462, 6.931], [3.25, 9.445, 4.089], [11.175, 11.104, 0.347], [2.806, 8.455, 6.884], [9.639, 2.046, 10.666]], "O": [[6.998, 11.043, 10.22], [3.703, 4.335, 6.117], [4.942, 3.118, 7.99], [2.073, 5.004, 4.159], [5.526, 2.42, 2.455], [8.952, 6.197, 3.415], [8.224, 0.019, 3.97], [10.105, 2.939, 8.214], [5.166, 2.215, 10.32], [0.472, 4.286, 6.748], [7.133, 3.748, 9.645], [6.39, 4.254, 5.945], [3.333, 11.107, 7.273], [2.392, 3.757, 1.781], [2.584, 8.644, 11.269], [5.0, 2.004, 5.67], [1.773, 2.324, 3.975], [9.661, 3.141, 5.515], [9.7, 7.072, 9.003], [4.744, 4.931, 9.774], [10.151, 7.66, 6.394], [2.839, 5.718, 0.059], [7.608, 1.033, 6.791], [0.519, 1.117, 9.253], [3.836, 6.799, 4.957], [10.044, 11.155, 6.093], [0.074, 4.226, 2.994], [0.473, 9.719, 9.346], [4.596, 4.701, 3.659], [7.34, 8.649, 5.151], [2.361, 3.241, 10.516], [2.468, 11.177, 10.54], [6.974, 8.753, 0.141], [9.226, 1.118, 1.855], [6.207, 7.719, 2.579], [6.956, 4.644, 2.847], [0.842, 10.659, 4.499], [9.45, 0.329, 8.58], [4.082, 9.518, 9.176], [4.71, 10.372, 0.262], [7.728, 6.331, 0.923], [7.61, 7.327, 7.313], [5.014, 4.505, 1.02], [0.798, 9.272, 2.309], [9.306, 5.243, 7.113], [8.206, 9.797, 7.417], [5.223, 6.961, 0.176], [1.304, 7.996, 4.63], [0.053, 2.369, 1.437], [10.507, 8.429, 0.317], [9.536, 9.933, 2.204]], "Si": [[8.351, 11.109, 2.384], [5.567, 3.543, 9.474], [5.486, 4.009, 2.49], [6.379, 10.313, 0.217], [0.864, 11.032, 10.17], [3.551, 5.227, 4.759], [4.457, 5.589, 11.223], [10.372, 1.318, 0.664], [3.448, 9.778, 10.639], [3.92, 9.556, 7.514], [9.222, 6.872, 7.474], [1.623, 3.715, 3.225], [5.105, 3.441, 6.381], [1.578, 9.433, 3.729], [6.523, 7.45, 1.046], [1.889, 4.363, 0.267], [10.208, 3.856, 6.845], [10.88, 9.631, 1.265], [8.326, 5.372, 2.166], [8.797, 0.033, 7.093], [7.02, 8.823, 6.742], [10.203, 1.639, 9.185], [10.761, 3.98, 1.434], [2.941, 8.177, 5.257]], "Sr": [[7.303, 2.128, 0.336], [0.896, 7.319, 10.404], [8.988, 9.329, 9.867], [9.154, 4.853, 10.151], [11.048, 5.914, 4.8], [3.621, 1.695, 0.69], [2.146, 3.105, 8.167], [5.765, 9.741, 3.705], [7.368, 2.293, 4.77], [0.595, 9.633, 6.981], [6.792, 6.312, 4.749], [10.739, 1.388, 4.192], [5.702, 0.548, 8.237], [9.54, 9.209, 4.574], [3.154, 0.62, 5.048]]}}, "run_times": ["melt and quench on the learned potential PET-MAD-S 1.6 (with VASP's single points, to correct its pressure), 6 runs (95 to 98 atoms): 4,272 to 8,316 s each on 4 vCPUs (AMD EPYC, Intel Xeon).", "r²SCAN+rVV10 relaxation in VASP, 6 runs (95 to 98 atoms): 289 to 593 s each on 16 vCPUs (AMD EPYC, Intel Xeon).", "r²SCAN response to a field in VASP, 4 runs (95 to 98 atoms): 743 to 1,677 s each on 16 vCPUs (AMD EPYC, Intel Xeon).", "r²SCAN+rVV10 force constants in VASP, 4 runs (95 to 98 atoms): 478 to 762 s each on 16 vCPUs (AMD EPYC, Intel Xeon).", "r²SCAN+rVV10 elastic constants in VASP, 6 runs (95 to 98 atoms): 659 to 1,120 s each on 16 vCPUs (AMD EPYC, Intel Xeon).", "HSE06 levels in VASP, 4 runs (95 to 98 atoms): 175 to 214 s each on 16 vCPUs (AMD EPYC, Intel Xeon).", "r²SCAN optical spectrum in VASP, 4 runs (95 to 98 atoms): 380 to 832 s each on 16 vCPUs (AMD EPYC, Intel Xeon)."]}